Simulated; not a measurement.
{"formula": "GdScO3", "space_group": "P6_3/mmc", "property": "effective masses", "method": {"name": "r²SCAN without spin–orbit coupling or phonons, as the bare bands' conductivity masses, averaged over each edge's carriers at 300 K", "program": "The DFT code and BoltzTraP2 26.3.1", "known_error": "We have no test on magnets, whose masses depend strongly on the functional."}, "notes": ["A carrier's mass is the harmonic mean over directions.", "The distance to the next band is the least at one k-point, among the states within 0.1 eV of the edge.", "The masses are averaged over magnetic domains.", "Spin–orbit coupling on its heavy atoms can change the masses markedly.", "The moments are held in their order, which a real crystal may have lost at 300 K. Another order, even of nearly the same energy, can halve or double a heavy mass.", "Values are capped at 50 mₑ. A heavier mass is only rough, and the interpolation's noise can make it far too light.", "The remaining notes are on the crystal's structure and ground state.", "The gap in r²SCAN is typically 20 to 30% too narrow, by our tests.", "r²SCAN can choose the wrong magnetic order, or give one to a crystal that really has none."], "values": {"electron_mass_mₑ": 0.96, "electron_masses_by_direction_mₑ": {"in the ab plane": 0.64, "along c": "over 50"}, "electron_density_of_states_mass_mₑ": 4.2, "effective_density_of_conduction_states_at_300_K_per_cm3": 2.1e+20, "distance_to_the_next_conduction_band_of_its_spin_eV": 0.0, "hole_mass_mₑ": 2.1, "hole_masses_by_direction_mₑ": {"in the ab plane": 3.3, "along c": 1.2}, "hole_density_of_states_mass_mₑ": 3.4, "effective_density_of_valence_states_at_300_K_per_cm3": 1.6e+20, "distance_to_the_next_valence_band_of_its_spin_eV": 0.14}, "structure": {"cell": {"a": 3.611, "c": 12.298}, "sites": [["Gd", "2a", 0, 0, 0], ["Sc", "2c", "1/3", "2/3", 0.25], ["O", "2b", 0, 0, 0.25], ["O", "4f", "1/3", "2/3", 0.0836]], "relaxed_in": "r²SCAN", "starting_structure": "a calculated one from the Alexandria database"}, "ground_state": {"method": "r²SCAN", "program": "dft", "energy_above_hull_meV_per_atom": 42, "magnetic_order": "antiferromagnetic"}, "notes_on_the_results": {"notes": ["Electrons: 0.64 mₑ in the ab plane and 230 along c, with a harmonic mean of 0.96. Their density-of-states mass, with all bands and valleys, is 4.16 mₑ. Two bands of one spin meet at the edge.", "The magnetic cell is twice as large as the crystal's primitive cell. That folds the bands, so the next band can be the same one, brought from another wavevector.", "The remaining notes are on the crystal's structure and ground state.", "The crystal lies 42 meV per atom above another structure of this formula, a measured one (COD 1539552) in space group Pnma."]}, "run_times": {"this_property": ["r²SCAN single point with band energies, 7 runs (20 atoms, 150 k-points, spin-polarised): from 10 s (bands at 2 k-points) to 59 s (bands at 258 k-points) on 16 vCPUs (AMD EPYC), summing to 4.0 min.", "BoltzTraP2, band interpolation and Boltzmann transport (20 atoms, 12 bands, 642 irreducible k-points): 23 s on 4 vCPUs (AMD EPYC).", "Together these used 66 vCPU-minutes."]}}